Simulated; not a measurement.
{"formula": "DyTaO4", "space_group": "C2/c", "property": "elastic stiffness", "method": {"name": "r²SCAN, from the stresses under strains of about 1% with the atoms relaxed, at 0 K", "program": "our DFT code", "known_error": "In our tests of r²SCAN on semiconductors and insulators without moments, the bulk modulus was typically 6% from the measured one (167 crystals), and the shear modulus 4%, mostly too high (57)."}, "notes": ["The constants are the independent ones, in Voigt's notation, with x along a and y in the plane of a and b.", "The first three moduli are a polycrystal's, as Hill's means of Reuss's and Voigt's bounds, and they give the sound speeds and the Debye temperature. The hydrostatic bulk modulus is a single crystal's, in the limit of zero pressure. The minimum conductivity is Cahill's estimate of what vibrations alone would carry in the same solid fully disordered, at high temperature, and isn't the crystal's.", "An elastically stable crystal can still have unstable vibrations.", "With 4f held in the core, any softening from those electrons' order or their response to a strain is left out. In our tests on 19 such crystals of trivalent lanthanides, eight of them elements, the bulk modulus was typically 4% from the measured one.", "The values leave out spin–orbit coupling.", "The remaining notes are on the crystal's structure and ground state.", "Dy is calculated as trivalent, with its 4f electrons held in the core, so their moment and levels are left out. Its PAW file is pslibrary's, regenerated with an added f projector that was set by agreement with VASP.", "The gap in r²SCAN is usually too narrow, but the 4f levels that are left out, above all Pr's and Tb's, can really lie inside a wide gap, and make the real one narrower still.", "The ground state's values with spin–orbit coupling are our DFT code's without it, plus the changes that VASP finds in r²SCAN, since our DFT code can't add it with our PAW files that hold 4f electrons in the core."], "structure": {"cell": {"a": 6.985, "b": 10.946, "c": 5.058, "beta": 130.72}, "sites": [["Dy", "4e", 0, 0.1312, 0.25], ["Ta", "4e", 0, 0.6022, 0.25], ["O", "8f", 0.1576, 0.2899, 0.6603], ["O", "8f", 0.2432, 0.4686, 0.2117]], "relaxed_in": "r²SCAN", "starting_structure": "a calculated one from the Materials Project"}, "values": {"bulk_modulus_GPa": 169, "shear_modulus_GPa": 78.9, "young_modulus_GPa": 205, "poisson_ratio": 0.3, "elastically_stable": true, "elastic_constants_GPa": {"C11": 296, "C12": 87.8, "C13": 155, "C22": 252, "C23": 102, "C33": 303, "C44": 69.1, "C55": 97.8, "C66": 69.2, "C15": 12.3, "C25": -6.1, "C35": -24.5, "C46": -6.0}, "density_g_per_cm3": 9.23, "hydrostatic_bulk_modulus_GPa": 166, "bulk_modulus_bounds_GPa": [166, 171], "shear_modulus_bounds_GPa": [76.8, 81.0], "universal_anisotropy_index": 0.3, "bulk_over_shear_modulus": 2.14, "young_moduli_along_x_y_z_GPa": [205, 212, 200], "linear_compressibilities_along_x_y_z_per_TPa": [1.77, 2.76, 1.49], "longitudinal_sound_speed_km_per_s": 5.45, "transverse_sound_speed_km_per_s": 2.92, "mean_sound_speed_km_per_s": 3.26, "debye_temperature_K": 422, "minimum_lattice_thermal_conductivity_W_per_m_K": 1.2}, "measured": ["Measured on DyTaO4 (phase not stated): Young's modulus 135.45 GPa."], "ground_state": {"method": "r²SCAN", "program": "our DFT code", "energy_above_hull_meV_per_atom": 0, "magnetic_order_without_4f_moments": "none"}, "run_times": {"this_property": ["Our DFT code, r²SCAN relaxation in a fixed cell for the elastic constants, 7 runs (12 atoms, 144 k-points): from 14 s (1 step) to 96 s (5 steps) on 4 vCPUs, summing to 5.5 min.", "Our DFT code, r²SCAN relaxation in a fixed cell for the elastic constants, 2 runs (12 atoms, 144 k-points, 5 steps): 9 to 21 s each on 16 vCPUs.", "Together these used 30 vCPU-minutes."]}}